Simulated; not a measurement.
{"formula": "KAgPdF6", "space_group": "P312", "property": "relaxed structure and formation energy", "method": {"name": "r²SCAN", "program": "dft", "known_error": "On oxides and halides in our tests, it missed measured formation enthalpies by 0.07 eV per atom and volumes by 1% on average. Its competing phases and elements may have used any of our builds. Put on one zero, their energies agreed within 0.13 meV per atom in nine of ten, but about one magnetic run in fifty ended in another state."}, "notes": ["A learned potential took the relaxation's first steps, and DFT finished it. No distortion of lower symmetry was looked for, except any that an order of spins or orbitals brings, so the crystal may be unstable against one.", "The hull is built from a list of measured and predicted phases of these elements, in the same method. Most of those were relaxed by a learned potential and then loosely by DFT, which in a few left the potential's cell as it was.", "In our tests the cohesive energies of 22 transition metals missed by 0.4 eV per atom on average, and a compound carries its elements' errors in proportion.", "The formation energy is relative to bcc K, fcc Ag, fcc Pd (ferromagnetic in r²SCAN, unlike the real metal; the moments lower that metal by about 10 meV per Pd atom) and F₂ molecules.", "Our list of phases has no other structure of this formula, so none was compared.", "r²SCAN puts Cu's and Ag's filled d levels too high, so such a compound's gap is typically 1 to 2 eV too narrow, and can close."], "values": {"formation_energy_eV_per_atom": -1.848, "energy_above_hull_meV_per_atom": 38, "cohesive_energy_eV_per_atom": 3.3, "band_gap_eV": 1.48, "gap_is_direct": false, "least_direct_gap_eV": 1.53, "density_g_per_cm3": 3.9, "volume_Å3_per_atom": 17.36, "magnetic_order": "none", "dimensions_of_bonding": 3, "is_polar": false, "nearest_neighbours_Å": {"Pd–F": 1.92, "Ag–F": 2.41, "K–F": 2.67}, "neighbours": {"K": "6 F at 2.67 Å [KF₆ octahedron, angles 80 to 98°]", "Ag": "6 F at 2.41 Å", "Pd": "6 F at 1.92 Å [PdF₆ octahedron, angles 86 to 92°]", "F": "1 Pd at 1.92 Å, 1 Ag at 2.41 Å and 1 K at 2.67 Å"}, "shortest_distances_of_other_pairs_Å": {"Ag–Pd": 3.43}, "lowest_mixture_of_other_formulas": [{"formula": "Ag2PdF6", "space_group": "P4_2/mnm", "share_of_atoms": 0.5, "formation_energy_eV_per_atom": -1.435, "structure_is_from": "OQMD"}, {"formula": "K2PdF6", "space_group": "P-3m1", "share_of_atoms": 0.5, "formation_energy_eV_per_atom": -2.335, "structure_is_from": "the Materials Project"}], "energy_above_that_mixture_meV_per_atom": 38}, "structure": {"cell": {"a": 5.938, "c": 5.116}, "sites": [["K", "1a", 0, 0, 0], ["Ag", "1d", "1/3", "2/3", 0.5], ["Pd", "1f", "2/3", "1/3", 0.5], ["F", "6l", 0.3994, 0.0601, 0.7077]], "relaxed_in": "r²SCAN", "before_relaxation": {"source": "a calculated one from the Alexandria database", "space_group": "P312", "cell": {"a": 6.046, "c": 5.145}, "sites": [["K", "1a", 0, 0, 0], ["Ag", "1d", "1/3", "2/3", 0.5], ["Pd", "1f", "2/3", "1/3", 0.5], ["F", "6l", 0.3977, 0.0557, 0.7073]]}}, "notes_on_the_results": {"notes": ["Through its 6 F, Ag shares edges with 3 Pd. Through its 6 F, Pd shares edges with 3 Ag. That count leaves out K.", "No moments survive from a start with parallel spins.", "The band gap is indirect, from a point near k = (0.33, 0.33, 0.18) to a point near k = (0.65, −0.33, 0.28). The least direct gap lies at a point near k = (0.65, −0.33, 0.28). Here k is in the reciprocal axes of the conventional cell."]}, "run_times": {"relaxation_and_ground_state": ["The learned potential PET-MAD, first guess at the structure, which DFT may not use (9 atoms): 11 s on 4 vCPUs (AMD EPYC).", "r²SCAN single point, 2 runs (9 atoms): 14 s (80 k-points, spin-polarised) and 25 s (324 k-points) on 4 vCPUs (Intel Xeon).", "r²SCAN relaxation (9 atoms, 80 k-points, 6 steps): 20 s on 4 vCPUs (Intel Xeon).", "r²SCAN single point with band energies, 3 runs (9 atoms, 80 k-points): from 18 s (bands at 35 k-points) to 27 s (bands at 68 k-points) on 4 vCPUs (Intel Xeon), summing to 68 s.", "Together these used 9.2 vCPU-minutes."]}}